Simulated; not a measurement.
{"formula": "TiIrPdAl", "space_group": "I-4m2", "property": "Mössbauer parameters", "of": {"nucleus": "193Ir"}, "method": {"name": "r²SCAN", "program": "dft", "known_error": "These runs use's own PAW data, which differ from the ground state's."}, "notes": ["Spin–orbit coupling is left out, which can move the gradients at and beside Ir. In our tests it moved some heavy elements' by next to nothing, and Bi's in Bi₂Se₃ by over half."], "values": {"sites": {"Ir": {"isomer_shift_mm_per_s": 0.56, "quadrupole_splitting_mm_per_s": -1.68, "Vzz_1e21_V_per_m2": -10.9, "asymmetry": 0, "Vzz_axis": "along c"}}}, "structure": {"cell": {"a": 4.042, "c": 7.1}, "sites": [["Ti", "2a", 0, 0, 0], ["Ir", "2c", 0, 0.5, 0.25], ["Pd", "2d", 0, 0.5, 0.75], ["Al", "2b", 0, 0, 0.5]], "relaxed_in": "r²SCAN", "starting_structure": "a calculated one from the Alexandria database"}, "ground_state": {"method": "r²SCAN", "program": "dft", "energy_above_hull_meV_per_atom": 27, "magnetic_order": "none"}, "notes_on_the_results": {"notes": ["The parameters are for atoms at rest. Velocities are for the γ ray of 73 keV. The splitting has the sign of eQVzz, for the ground level's tabulated quadrupole moment Q of +751 mb (Stone, IAEA, INDC(NDS)-0833, 2021).", "By Löwdin's projections in the DFT code, Ir's d orbitals hold 8.09 electrons, and dxy + dx²−y² − (dxz + dyz)/2 − dz² is −0.02, with z along the axis of Vzz. These counts move charge from anions to cations, so they compare only between sites with like neighbours, and to about 0.03 electron. A positive imbalance makes Vzz more positive, but uneven p orbitals, which aren't counted, often outweigh it.", "The isomer shift is against Ir metal, from the density at the nucleus by a straight line that is fitted to the measured shifts of 7 sites. So few sites make the known error itself unsure, and five of them are complex ions, which we calculated in salts of our own choice."]}, "run_times": {"this_property": ["r²SCAN single point with electric field gradients (4 atoms, 18,000 k-points): 3.1 min on 4 vCPUs (Intel Xeon).", "r²SCAN single point with electric field gradients on a coarser k-mesh as a check (4 atoms, 6,400 k-points): 21 s on 4 vCPUs (Intel Xeon).", "r²SCAN single point (4 atoms, 3,888 k-points): 24 s on 4 vCPUs (Intel Xeon).", "Together these used 16 vCPU-minutes."]}}